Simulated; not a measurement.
{"formula": "Bi3InO6", "space_group": "R-3", "property": "doping limits", "method": {"name": "r²SCAN supercells of the charged native defects, at one k-point, corrected for their size, and set against HSE06's band edges", "program": "VASP 6.6.1, with our DFT code for the band edges and the permittivity, and pydefect 0.10.1 for the correction", "known_error": "Where two crystals' limits differed by 0.75 eV or more, the one with the lower value had reached the higher measured carrier density in 26 of 26 p-type pairs, mostly against three oxides, and 36 of 47 n-type ones, and in wide gaps the limits can be too hopeful by 0.7 eV or more."}, "notes": ["The limits are from vacancies of Bi, In and O; interstitial Bi, In and O; the antisites O on Bi, O on In, Bi on O, Bi on In, In on O and In on Bi. Net charges are in brackets, with any spin. With its electrons paired, each is taken at its usual charges, or, if it has none, at growing charges of both signs, up to one that is too great for it, and beyond 4 only as far as its ions' full charges lead. Unpaired electrons are tried where one of those states has a level for them. A listed state needn't be the defect's stable one anywhere in the gap, and at a high charge may include carriers that the host traps beside it. The supercell has 60 atoms, and its images lie 10.3 Å apart. There, at one mean-value k-point, away from Γ, VASP relaxed 119 defect structures with PBEsol, and then, with r²SCAN, each defect's best at each charge that it held. A relaxation stops, often at its first step in the second functional, once it is predicted to gain under 4 meV more in the first or 8 meV in the second, and that gain is counted. One that runs out of steps may have up to 50 meV left. The size correction (after Kumagai and Oba) uses a static permittivity of 15 to 28 by axis.", "A limit is the Fermi level at which the first of these native defects costs nothing, and says nothing of whether a dopant dissolves or is shallow.", "The remaining notes are on the crystal's structure and ground state.", "With spin–orbit coupling a gap in r²SCAN is usually too narrow, so it needn't be nearer the real one than the gap without."], "caution": "Some of these results are doubtful; see the notes after them.", "values": {"host_band_gap_eV": 3.38, "p_type_limit_above_valence_band_eV": null, "n_type_limit_below_conduction_band_eV": 1.11, "growth_for_these_limits": "the best for each doping"}, "structure": {"cell": {"a": 10.327, "c": 10.749}, "sites": [["Bi", "18f", 0.05, 0.2571, 0.2031], ["In", "3a", 0, 0, 0], ["In", "3b", 0, 0, 0.5], ["O", "18f", 0.0202, 0.1725, 0.8715], ["O", "18f", 0.0562, 0.2017, 0.3936]], "relaxed_in": "r²SCAN", "starting_structure": "a calculated one from the Alexandria database"}, "ground_state": {"method": "r²SCAN", "program": "our DFT code", "energy_above_hull_meV_per_atom": 59, "magnetic_order": "none"}, "notes_on_the_results": {"notes": ["Aligned by the mean electrostatic potential, HSE06's valence-band top lies 0.45 eV below r²SCAN's, and its conduction-band bottom 0.21 eV above r²SCAN's, whose gap is 2.72 eV with the supercell's settings. These values leave out spin–orbit coupling, which narrows the ground state's gap by 0.23 eV. The chemical potentials are bounded by the crystal's competing phases, calculated in our DFT code with r²SCAN at 0 K, and by O₂ at 1000 K and 1 bar, with free energies from CODATA and the NIST-JANAF tables. Any lower form of its own formula is ignored. These energies put the crystal 59 meV per atom above its competing phases of other formulas, so it is taken as level with them, which narrows the chemical potentials' range or fixes them. No growth is in equilibrium with so unstable a crystal. Its own atoms' chemical potentials are on average 0.06 eV higher than those that are used, and one element's may be many times that, which could shift a limit either way.", "p-type limit: not settled, since the whole cell rearranged around one form of Bi on O (5+), which might pin first. The structures that did settle put it at 0.91 eV or more, counted from the valence-band top into the gap. With the Fermi level at that value, Bi on In (2+) costs nothing. This is with chemical potentials, counted from the elements at 0 K, of −1.56 eV for Bi, −2.98 eV for In and −1.10 eV for O, in equilibrium with O₂ gas at 1000 K and 1 bar, solid Bi₂O₃ from the Materials Project and solid In₂O₃ from the Materials Project.", "In that growth, with the Fermi level at the valence-band top, the formation energies, in the order in which the donors would pin it, are −1.81 eV for Bi on In (2+), −1.56 eV for the O vacancy (2+), −0.69 eV for Bi on In (+, spin 1/2), −2.93 eV for interstitial Bi (5+), −2.11 eV for Bi on O (5+), −1.11 eV for interstitial In (3+), −0.95 eV for interstitial Bi (3+), −0.46 eV for Bi on O (4+, spin 1/2), −0.41 eV for In on O (4+, spin 1/2), 0.76 eV for In on O (3+), 0.79 eV for Bi on O (3+), 1.14 eV for interstitial Bi (2+, spin 1/2), 0.65 eV for the O vacancy (+, spin 1/2), 1.42 eV for interstitial In (2+, spin 1/2), 3.29 eV for O on Bi (3+), 2.58 eV for Bi on O (2+, spin 1/2), 2.68 eV for O on Bi (2+, spin 1/2), 2.94 eV for In on O (2+, spin 1/2), 3.94 eV for O on In (2+, spin 1/2), 2.85 eV for interstitial In (+), 3.61 eV for O on Bi (+), 4.17 eV for Bi on O (+), 4.61 eV for In on O (+) and 4.66 eV for O on In (+). Where a defect costs more at a greater charge, by these energies it never takes that charge with the Fermi level in the gap. For O on In (3+), a lower form of Bi on O (+) and In on O (5+) there is only a rough estimate from PBEsol, by which each would pin the Fermi level later. Bi on In (2+) has 6 O at 2.14 Å, where In had 6 O at 2.19 Å.", "n-type limit: 1.11 eV, counted from the conduction-band bottom into the gap. With the Fermi level there, the In vacancy (3−) costs nothing. This is with chemical potentials, counted from the elements at 0 K, of 0.00 eV for Bi, −1.42 eV for In and −2.14 eV for O, in equilibrium with elemental Bi, solid Bi₂O₃ from the Materials Project and solid In₂O₃ from the Materials Project.", "In that growth, with the Fermi level at the conduction-band bottom, the formation energies, in the order in which the acceptors would pin it, are −3.33 eV for the In vacancy (3−), −5.20 eV for O on In (5−), −1.90 eV for interstitial O (2−), −2.67 eV for the Bi vacancy (3−), −4.11 eV for O on Bi (5−), −3.10 eV for O on In (4−, spin 1/2), −0.72 eV for O on In (3−), −0.37 eV for the Bi vacancy (2−, spin 1/2), −0.29 eV for In on Bi (2−), 0.08 eV for Bi on O (3−), 0.13 eV for O on Bi (3−), 0.42 eV for In on Bi (−, spin 1/2), 1.74 eV for In on O (3−), 1.60 eV for O on In (2−, spin 1/2), 1.02 eV for interstitial O (−, spin 1/2), 2.89 eV for In on O (2−, spin 1/2), 2.95 eV for O on Bi (2−, spin 1/2), 3.83 eV for In on O (−), 4.16 eV for O on In (−) and 4.74 eV for O on Bi (−). For Bi on O (−) and Bi on O (2−) there is only a rough estimate from PBEsol, by which each would pin the Fermi level later. Around the In vacancy (3−), its 6 nearest O (at first 2.18 Å away) move about 0.25 Å outwards.", "HSE06 often falls short in a gap this wide. DD-RSH-CAM, a hybrid whose exact exchange follows the crystal's screening in r²SCAN, puts the band edges 4.0 eV apart, by our DFT code and without spin–orbit coupling. In oxides that is often 0.5 eV or more too wide. With its edges in place of HSE06's, the same defects would give an n-type limit of 1.29 eV. In our tests on four oxides and nitrides, published n-type limits lay within about 0.2 eV of DD-RSH-CAM's, and three p-type ones between the two hybrids'.", "Interstitial Bi (6+), interstitial Bi (4+) and O on In (4+) are left out, since each doesn't hold that charge here, and takes electrons from the valence band or from distant atoms. Whether a defect holds a charge was tested only in PBEsol or r²SCAN, so a state that is left out might be held with the Fermi level between r²SCAN's band edge and HSE06's. A hole or an electron in a wide orbital that is made of a band's own states is taken to move with that band's edge from r²SCAN to HSE06. The formation energies above include that change, which is 0.91 eV for O on Bi (3+), 0.45 eV for interstitial O (−, spin 1/2) and 0.45 eV for O on Bi (2−, spin 1/2).", "The remaining notes are on the crystal's structure and ground state.", "Without spin–orbit coupling, a wide gap in r²SCAN of an oxide of Bi is typically within about 10% of the measured edge of absorption."]}, "run_times": {"this_property": ["Our DFT code, r²SCAN single point (20 atoms, 54 k-points): 14 s on 4 vCPUs (Intel Xeon Platinum 8488C).", "Our DFT code, HSE06 single point with band energies (20 atoms, 54 k-points, bands at 3 k-points): 2.9 min on 16 vCPUs (AMD EPYC).", "Our DFT code, r²SCAN single point with band energies (20 atoms, 81 k-points, bands at 4 k-points): 11 s on 4 vCPUs (Intel Xeon 6975P-C).", "Our DFT code, r²SCAN DFPT Γ-point phonons, permittivity and Born charges with their ground state (20 atoms, 54 k-points, further k-points of its own for the field's response): 74 s on 16 vCPUs (AMD EPYC).", "pydefect, finite-size charge corrections, 170 runs: 2 to 4 s each on 4 vCPUs, summing to 6.6 min.", "Our DFT code, r²SCAN DFPT permittivity and Born charges with their ground state (20 atoms, 54 k-points, further k-points of its own for the field's response): 16 s on 16 vCPUs (AMD EPYC).", "Our DFT code, RPA@r²SCAN dielectric matrix at one q-point with its ground state (20 atoms, 4 k-points, 1,381 empty bands, 150 eV screening cutoff): 28 s on 16 vCPUs (AMD EPYC).", "Our DFT code, DD-RSH-CAM single point (20 atoms, 54 k-points): 1.9 min on 16 vCPUs (AMD EPYC).", "Our DFT code, DD-RSH-CAM's screened stand-in single point with band energies (20 atoms, 54 k-points, bands at 3 k-points): 3.2 min on 16 vCPUs (AMD EPYC).", "Its runs, timed or not, include those on the perfect crystal, and any on an element, but not those behind its hull of competing phases."]}}